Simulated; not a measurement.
{"defect": "a vacancy of O", "passivant": "S", "place": "0.9 Å into the amorphous SiO₂ from interface 1, the Si face, (0001), of 4H-SiC under nitrided SiO₂", "stack": "nitrided SiO₂ on the polar faces of 4H-SiC", "series": ["the passivants of one O vacancy (at O268, a vacancy of O) in a stack of nitrided SiO₂ on the polar faces of 4H-SiC, by the passivant"], "model": "The clean cell has 283 atoms and is 11.1 × 11.1 Å in the plane. It repeats 15 Å of 4H-SiC and 12 Å of amorphous SiO₂, with no vacuum. In the plane the 4H-SiC has r²SCAN's lattice constant (a = 3.078 Å). The film is one small, fully bonded network of about 2.3 g/cm³, which stands in for the glass. It has five N atoms near interface 1, but its band edges and permittivity are taken as the pure oxide's. Interface 1 has six Si–O and five Si–N bonds to the film, with one C adatom on three Si. Interface 2 has three C–Si and three C–O bonds to the film, with eight threefold N atoms in place of C. The cell is one of 48 networks that were annealed by switching bonds under a model of springs, with three H atoms on chosen sorts of site. The learned potential PET-MAD relaxed the lowest, and r²SCAN chose among eight for a low energy, a clean gap, a small field in the channel and a usual density. The cell was aged until 47 anneals and pushes with PET-MAD proposed nothing that r²SCAN put 0.01 eV lower. r²SCAN then relaxed its atoms and its period. A real interface has many local structures, and this is only one.", "method": "Plane-wave PAW DFT in our DFT code, with waves that fade out about a cutoff of 510 eV and end at 561, the one k-point (¼, ¼, ¼) and 0.01 eV of Gaussian smearing. The meta-GGA r²SCAN and the screened hybrid HSE06 each relaxed all the atoms, at a fixed lattice. The learned potential PET-MAD, which knows no charge, relaxed 48 starts of the bare defect and 48 with the passivant, and proposed their forms. Rough neutral single points, and then the relaxed states' orbitals, suggested which charges could be stable with the Fermi level between about -1.6 and 4.7 eV on HSE06's scale below. No charge past ±4 was tried, nor past ±2 in a cell that differs from the clean one only by an O atom or an added H. r²SCAN relaxed the likeliest forms, and any that were built by rule, with the charge +2, +1 or 0 when bare and +4, +3, +2, +1, 0, −1 or −2 with the passivant. In each charge that the bare defect or the passivated one held, it also relaxed any new form among the lowest two that another learned potential found from those forms and 32 or more distortions. For the bare and the passivated defect that search had two rounds, whose starts and forms are counted together, repeats included. The second had more and other distortions, and handed up to twice as many forms to r²SCAN. HSE06 relaxed the lowest of them, and further starts. Each charge's lowest state was then solved again with a free spin and a search for lower electronic states. A charge counts only if it stays at the defect, and its periodic images are removed by this study's own solution of Komsa and Pasquarello's model for layered dielectrics. The single points are only of the charges that HSE06 holds. So small a cell can't show a shallow level. A layer's band edges are calculated apart, in the same functional on a k-mesh, and lined up by the potential at its inner atoms. They are the bulk material's, and lack a thin layer's confinement, though a monolayer's are those of the lone sheet. A crystal's have r²SCAN's shift from spin–orbit coupling, which nothing else has, and a glass's lie in the tails of its bands. No energy has vibrations or temperature.", "known_errors": "Against 10 measured activation energies of H₂'s reaction with dangling bonds and of the H's loss, with zero-point terms, HSE06 was 0.35 eV off on average (16% of their size). That missed our marks, but beat predicting no change between like cases. The others' mean misses were: HISS 0.36 eV (17%), r²SCAN 0.39 eV (18%). At the Si and Ge of a channel, its barriers counted from H₂ in the gas were on average 0.33 eV too low (21%), and its energies to free an H atom 0.48 eV too high (18%). Some of the measured barriers count from H₂ dissolved in the oxide, which could move that first error by 0.1 eV (6%) either way. Those are all in Si, SiGe, SiC or SiO₂, and no other material's, passivant's or step's energy was checked. r²SCAN's anharmonic X–H stretches were on average 2.6% from 12 measured ones, some of them on free surfaces. That failed our check, as it did no better between like cases than predicting no change. Against 10 measured levels of dangling bonds at Si and SiC under SiO₂, HSE06 was 0.58 eV off on average (28% of the gap). That failed our check, as it did no better between like cases than predicting no change. On Si its +1/0 levels were on average 0.31 eV too low (28%), and its 0/−1 levels 0.13 eV too high (12%). On SiC those of a C adatom over a second-layer C, which may not be the measured centre, were 2.01 eV too high (62%). On the hollow site, which was tried afterwards, its +1/0 level was 0.43 eV too low (13%), and its 0/−1 level 0.92 eV too high (28%). Against 46 measured levels of main-group defects in bulk crystals, placed in the middle of such stacks' channels, HSE06 gave a value for 43, and was 0.13 eV off on average (7% of the gap). That missed our marks, but beat predicting no change between like cases. Against 24 measured levels of transition metals placed likewise, HSE06 was 0.18 eV off on average (13% of the gap). That passed our check. Against 9 measured levels in insulators, which are less surely assigned, HSE06 gave a value for 7, and was 0.54 eV off on average (8% of the insulator's calculated gap), mostly too low. That missed our marks, but beat predicting no change between like cases. Against 36 measured valence offsets at insulators, HSE06 was 0.73 eV off on average (36% of their size), mostly too low. That missed our marks, but beat predicting no change between like cases. HSE06's isotropic hyperfine couplings were a median of 22% from 9 measured ones. That missed our marks, but beat predicting no change between like cases. A 4×4 k-mesh moved r²SCAN's formation energies of seven defects by up to 0.03 eV (about 1%) in a stack on Si that is 12 Å wide, and a Si vacancy's by 0.18 eV (about 5%) in one of 11 Å. The search for forms had one round unless the method says two, and it can miss a lower one, above all in a glass. After one round, a harder search put some charge over 0.1 eV lower in r²SCAN in 18 of 70 random defects, by 0.55 eV on average (19% of those formation energies) and up to 1.3. After two, a third round did so in 8 of 50 others, by 0.47 eV on average (23% of those formation energies) and up to 1.0. A state with fewer than two unpaired electrons had our DFT code's light search for lower electronic states, and its standard one lowered none of 180 such states. In 139 defects, VASP's r²SCAN levels on the same structures differed by 0.02 eV on average (0.8% of the first layer's HSE06 gap). In 73 cases drawn at random, a wider search from another seed found a passivated form over 0.1 eV lower in r²SCAN for 21, by up to 3.44 eV (74% of its binding energy). In 69 cases, VASP's r²SCAN binding energy on the same structures differed by 0.03 eV on average (0.5%).", "notes": ["Bare: The defect may have further levels in its own layer's wider gap, since a charge whose orbital lies in the bands of 4H-SiC can't be kept on it here.", "With the passivant: None of the other charges that were tried gave HSE06 a deep level in that range. This cell can't show a shallow level.", "With the passivant: The defect may have further levels in its own layer's wider gap, since a charge whose orbital lies in the bands of 4H-SiC can't be kept on it here."], "conventions": "Edges, levels and orbitals count from each functional's own valence edge of 4H-SiC, where that layer comes nearest to the bare defect. A built-in field makes that edge vary with depth, which moves any energy that changes the charge. A binding energy is what it takes to remove the passivant, and a reaction energy is negative where passivation gives energy off. A solid element has its r²SCAN structure, a dense k-mesh, and no spin unless it's Cr, Mn, Fe, Co or Ni. An energy at an edge or at mid-gap has the Fermi level there in 4H-SiC, and each defect in its lowest held charge. Atoms keep their numbers in the clean stack, added ones follow those, and z runs across the layers. Each near atom is at its periodic image nearest the defect, so a bond may cross the cell's edge. An IAO charge is an atom's charge in our DFT code's intrinsic atomic orbitals.", "band_edges_eV": {"HSE06": {"4H-SiC": {"valence": 0.0, "conduction": 3.13}, "amorphous SiO₂": {"valence": -2.55, "conduction": 4.92}}, "HISS": {"4H-SiC": {"valence": 0.0, "conduction": 3.67}, "amorphous SiO₂": {"valence": -2.93, "conduction": 5.61}}, "TASK": {"4H-SiC": {"valence": 0.0, "conduction": 2.96}, "amorphous SiO₂": {"valence": -2.39, "conduction": 6.11}}, "r²SCAN": {"4H-SiC": {"valence": 0.0, "conduction": 2.6}, "amorphous SiO₂": {"valence": -2.12, "conduction": 4.25}}, "G₀W₀ from HSE06, in the bulk crystal, on HSE06's scale, with no like correction to the defect's levels": {"known_error": "G₀W₀'s edges aren't shown to be better than the hybrids'. It has no vertex terms or vibrations, its gap of Si is 1.41 eV, or 26% over the 1.12 measured at room temperature, and a start from r²SCAN made seven crystals' gaps 6 to 15% narrower.", "4H-SiC": {"valence": -0.68, "conduction": 3.01}}}, "binding_energy_eV": {"against a free S atom": {"with both in charge 0": {"HSE06": 4.72, "HISS": 4.86, "r²SCAN": 4.95}, "at the valence edge": {"HSE06": 4.23, "HISS": 3.71, "r²SCAN": 4.95}, "at mid-gap": {"HSE06": 4.72, "HISS": 4.86, "r²SCAN": 4.95}, "at the conduction edge": {"HSE06": 4.72, "HISS": 4.86, "r²SCAN": 4.95}}}, "reaction_energy_at_mid-gap_eV": {"exchanging atoms with orthorhombic S₈": {"HSE06": -1.88, "HISS": -2.17, "r²SCAN": -2.0}, "from H₂S, giving off H₂": {"HSE06": -1.45, "HISS": -1.67, "r²SCAN": -1.72}}, "effect on the gap of 4H-SiC": {"bare, it has a deep level in the gap; with the passivant, it is neutral across the gap": ["HSE06", "HISS"], "bare, it is neutral across the gap; with the passivant, it is neutral across the gap": ["r²SCAN"]}, "lowest_held_charges_as_the_Fermi_level_rises_through_that_gap": {"bare": {"HSE06": ["+2", "0"], "HISS": ["+2", "0"], "TASK": ["0"], "r²SCAN": ["0"]}, "passivated": {"HSE06": ["0"], "HISS": ["0"], "r²SCAN": ["0"]}}, "charge_transition_levels_eV": {"bare": {"+2/+1, which are never the lowest together in HSE06": {"HSE06": 0.46, "HISS": 0.8, "TASK": -0.06, "r²SCAN": 0.01}, "+2/0": {"HSE06": 0.25, "HISS": 0.57, "TASK": -0.24, "r²SCAN": -0.13}, "+1/0, which are never the lowest together in HSE06": {"HSE06": 0.03, "HISS": 0.34, "TASK": -0.41, "r²SCAN": -0.26}}, "passivated": "No deep level was found."}, "agreement_of_the_functionals": {"spread_of_the_binding_energy_at_mid-gap": "0.23 eV, or 5% of HSE06's binding energy", "all_give_the_reaction_with_the_elements_one_sign": true, "all_give_one_effect_on_the_gap": false}, "bare_at_mid-gap_in_HSE06": [{"charge": "0", "net_spin_moment_mu_B": 0, "atoms": [{"atom": "Si199", "bonds_angstrom": {"O266": 1.612, "O251": 1.662, "N188": 1.749, "Si175": 2.449}, "bond_angles_degrees": [94.5, 98.9, 103.6, 109.7, 111.4, 136.8], "iao_charge": 1.33, "iao_charge_in_the_clean_stack": 1.74}, {"atom": "Si175", "bonds_angstrom": {"C159": 1.891, "C160": 1.903, "C157": 1.904, "Si199": 2.449}, "bond_angles_degrees": [92.0, 95.1, 103.2, 108.6, 112.3, 144.2], "iao_charge": 0.7, "iao_charge_in_the_clean_stack": 1.27}], "distances_across_the_defect_angstrom": {"Si199–Si175": 2.45}, "new_bonds_angstrom": {"Si175–Si199": 2.45}, "largest_move_of_a_host_atom_angstrom": {"within 5 Å": 0.31, "beyond": 0.21}, "included_correction_for_periodic_images_eV": 0.0}], "passivated_in_HSE06": [{"charge": "0", "net_spin_moment_mu_B": 0, "atoms": [{"atom": "S284", "bonds_angstrom": {"Si199": 2.097, "Si175": 2.137}, "bond_angles_degrees": [91.7], "iao_charge": -0.42}], "new_bonds_angstrom": {"Si175–S284": 2.14, "Si199–S284": 2.1}, "largest_move_of_a_host_atom_angstrom": {"within 5 Å": 0.5, "beyond": 0.33}, "localised_orbitals": [{"eV": -0.46, "spin": "both", "filling": 1.0, "share_on_the_near_atoms": 0.51, "largest_shares": {"S284": 0.3, "C152": 0.06, "N187": 0.05}}], "included_correction_for_periodic_images_eV": 0.0, "near_atoms_angstrom": {"S284": [0.0, 0.0, 0.0], "Si199": [-0.72, -1.95, 0.25], "Si175": [-0.17, -0.14, -2.13], "O266": [-0.83, -2.15, 1.8], "O251": [0.35, -2.96, -0.48], "O232": [-0.65, 2.96, -0.53], "C160": [0.32, 1.54, -2.73], "N188": [-2.32, -2.14, -0.38], "C159": [1.13, -1.36, -2.7], "H182": [3.23, 0.75, 0.21], "N187": [-3.26, 0.56, -0.3], "C157": [-1.9, -0.64, -2.72], "C181": [3.25, 0.78, -0.88], "O282": [1.74, 2.92, 0.64], "Si178": [2.13, 1.86, -2.17], "Si166": [2.86, -0.69, -2.15], "Si176": [-0.93, 2.81, -2.14]}}], "charges_tried_and_not_held_with_the_passivant": {"HSE06": {"+1": "a hole lay in the stack's own filled states, wholly or in part"}, "r²SCAN": {"+4": "a hole lay in the stack's own filled states, wholly or in part", "+3": "a hole lay in the stack's own filled states, wholly or in part", "+2": "a hole lay in the stack's own filled states, wholly or in part", "+1": "a hole lay in the stack's own filled states, wholly or in part", "−1": "an electron lay in the stack's own empty states, wholly or in part", "−2": "an electron lay in the stack's own empty states, wholly or in part"}}, "run_times": ["r²SCAN relaxation in our DFT code, 14 runs (282 to 283 atoms): 42 to 236 s each on 16 vCPUs (AMD EPYC).", "search of the defect's forms with the learned potential PET-MAD, 4 runs (282 to 283 atoms): 245 to 480 s each on 16 vCPUs (AMD EPYC, Intel Xeon).", "r²SCAN single point with a search for lower states in our DFT code, 4 runs (282 to 283 atoms): 93 to 158 s each on 16 vCPUs (AMD EPYC).", "r²SCAN rough single points on the proposed forms in our DFT code, 6 runs (282 to 283 atoms): 49 to 108 s each on 16 vCPUs (AMD EPYC, Intel Xeon 6975P-C).", "relaxations with a learned potential, and not DFT, 8 runs (282 to 283 atoms): 4 to 16 s each on one shared H100.", "HSE06 relaxation in our DFT code, 4 runs (282 to 283 atoms): 179 to 448 s each on 16 vCPUs (AMD EPYC).", "HSE06 single point with a search for lower states in our DFT code, 2 runs (283 atoms): 34 s each on one H100.", "HSE06 single point with a search for lower states in our DFT code, 3 runs (282 atoms): 439 to 588 s each on 32 vCPUs (AMD EPYC).", "HISS single point with a search for lower states in our DFT code, 4 runs (282 to 283 atoms): 47 to 61 s each on one H200.", "TASK single point with a search for lower states in our DFT code, 4 runs (282 to 283 atoms): 86 to 138 s each on 16 vCPUs (AMD EPYC).", "r²SCAN relaxation in our DFT code, 20 runs (283 atoms): 11 to 29 s each on one H100.", "r²SCAN single point with a search for lower states in our DFT code (283 atoms): 12 s on one H100.", "HSE06 relaxation in our DFT code, 2 runs (283 atoms): 18 to 56 s each on one H100.", "HISS single point with a search for lower states in our DFT code (283 atoms): 48 s on one H100."]}